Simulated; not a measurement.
{"title": "Si₃H₈(g) + H* → Si₂H₅* + SiH₄(g), at a surface Ge atom on H-covered Ge(111)", "sort": "exchange with a surface group", "process": "epitaxy on Ge from the vapour, or its doping, pretreatment or contamination", "equation": "Si₃H₈(g) + H* → Si₂H₅* + SiH₄(g)", "surface": "H-covered Ge(111): unreconstructed. Each dangling bond bears H. The site is a surface Ge atom. In the equation, * marks a group on the surface.", "molecules": ["trisilane"], "series": [{"series": "exchange with a surface group, as the reaction changes (crystal: Ge; face: (111); cover of the other sites: H; at a surface Ge atom)", "what_changes": "the reaction", "here": "Si₃H₈(g) + H* → Si₂H₅* + SiH₄(g)"}, {"series": "exchange with a surface group, as the crystal changes (reaction: Si₃H₈(g) + H* → Si₂H₅* + SiH₄(g); face: (111); cover of the other sites: H)", "what_changes": "the crystal", "here": "Ge, at a surface Ge atom"}, {"series": "exchange with a surface group, as the face changes (reaction: Si₃H₈(g) + H* → Si₂H₅* + SiH₄(g); crystal: Ge; cover of the other sites: H; at a surface Ge atom)", "what_changes": "the face", "here": "(111)"}], "method": {"slab": "The slab has 8 atomic layers, and was built at the bulk's r²SCAN+rVV10 lattice constants. Its lowest two layers are held, as is the underside's ending of H. The top's reconstruction and cover were chosen, and weren't tested against others. For this record DFT relaxed all but the 27 held atoms of the slab's 90 (Ge₇₂H₁₈), in a periodic cell of 12.00 by 12.00 Å at 120° (1.25 nm²) that is 32.5 Å high.", "dft": "Plane-wave PAW DFT in our DFT code, with a cutoff of 510 eV (around which the plane waves fade out), a 2×2 mesh of k-points shifted from Γ by 0.5 and 0.5 of a step, Gaussian smearing of 0.02 eV and a dipole correction. Each gas is one molecule in a box, at the same cutoff. Structures were converged on r²SCAN+rVV10's own forces, to 0.03 eV/Å unless a doubt says otherwise, by our optimiser, in which a learned potential only chooses the next point. Each energy is then a single point with a search for lower electronic states, magnetic ones included. The values in HSE06-D3(BJ), rev-vdW-DF2, RPBE and ωB97M-V are such single points on r²SCAN+rVV10's structures, and not those methods' own minima or saddles. RPBE has no dispersion term, so can put a state that dispersion binds, as it does a large adsorbed molecule, far too high.", "search": "Paths were searched with the potential PET-MAD (PET-MAD-S 1.6, learned from r²SCAN without spin), with D3(BJ) added. From 2 choices of reacting atoms it relaxed 112 poses with the bonds half made, tried to climb from 16 of them to saddles, and drove the bonds from 10 other starts, and found 4 paths, repeats included. The choices were of these sorts: the two bonds swap partners; the molecule's Si atom gives one of its own H atoms to the leaving group, and takes the surface's. 4 of the lowest paths were then tried in DFT. The record gives one that runs downhill from the gas if there is one, and otherwise the lowest, preferring those without side reactions. Each saddle has a negative curvature in DFT, and was followed down on both sides. A lower path, or another reaction altogether, may exist. Any barrier between the gas and the path's start wasn't searched for in DFT.", "clusters": "A value “on a cluster” is the slab's in ωB97M-V, plus the named method's less ωB97M-V's on H18Ge4Si3, which is cut from each structure around the reacting atoms, with H on its 9 cut bonds. A gas is its own cluster. Those runs are our DFT code's, all-electron and scalar-relativistic, with the functionals in x2c-TZVPPall with added diffuse functions, and with no counterpoise correction. CCSD(T) is on restricted Hartree–Fock orbitals, with a frozen core and frozen natural orbitals, in x2c-TZVPPall, and MP2 adds the step to x2c-QZVPPall with diffuse functions, without extrapolating. Whatever the cluster leaves out, such as most of a molecule's binding by dispersion, stays the hybrid's. As a test of the cut, the change from r²SCAN+rVV10 to ωB97M-V in the barrier differs by 0.01 eV between cluster and slab, or 0% of that value.", "zero_point_terms": "They are harmonic, from the vibrations of 16 atoms at and around the reacting bonds, with all the others held. Each is for r²SCAN+rVV10's own states, and needn't suit a method whose value is between others.", "warnings": "The optimiser's points go through the program's interface for dynamics, which can warn of a trajectory's energy whenever the search jumps to an unrelated structure. A real change of electronic state at a given structure shows against its single point, and is then listed as a doubt."}, "known_errors": ["This sort of step hasn't been checked against measurements. Where 17 of our saddles' energies from the gas were set against experiments, mostly for small molecules on silicon and metals, r²SCAN+rVV10 was off by 0.38 eV on average (70% of their mean size), and too low in 16. On the same structures the error was 0.30 eV (55%) in rev-vdW-DF2, 0.28 eV (51%) in RPBE.", "In 94 random steps of this kind, a second search with two to four times the tries found a path more than 0.1 eV lower, or one with no barrier, in 6, where barriers averaged 1.0 eV. Six slower ones hadn't ended, and neither search can find a mechanism that wasn't among its routes.", "On our structures, mostly of non-metals, VASP's single points repeated 133 of r²SCAN+rVV10's barriers to 0.008 eV on average (1% of their mean size), and 159 reaction energies to 0.012 eV (1%). A finer k-mesh moved such values by under 0.01 eV on average (under 1%), and by 0.17 eV at most.", "Energies are electronic ones, extrapolated to no smearing, with no zero-point, thermal or entropy terms and no spin–orbit coupling. They hold for this slab and coverage, and the slab's size wasn't varied for this case."], "reacting_bonds": {"site_and_mechanism": "the molecule's Si atom gives one of its own H atoms to the leaving group, and takes the surface's", "bonds_to_form": ["Si91–Ge5", "Si91–H89", "H100–Si92"], "bonds_to_break": ["Si91–Si92", "Si91–H100", "Ge5–H89"]}, "outcome": "One saddle was found on the path.", "values": [{"quantity": "barrier", "definition": "The energy of the saddle less that of the path's start.", "eV": {"r²SCAN+rVV10": 1.68, "CCSD(T) on a cluster": 1.78, "HSE06-D3(BJ)": 1.65, "rev-vdW-DF2": 1.57, "RPBE": 1.74, "ωB97M-V": 1.67}, "agreement": "The slab's 4 methods with dispersion span 0.11 eV, or 7% of r²SCAN+rVV10's value.", "zero_point_term_to_add_eV": {"r²SCAN+rVV10": -0.03}}, {"quantity": "saddle's energy from the gas", "definition": "The energy of the saddle less that of the reactants apart. It's negative where the saddle lies below the gas's level.", "eV": {"r²SCAN+rVV10": 1.4, "CCSD(T) on a cluster": 1.38, "HSE06-D3(BJ)": 1.15, "rev-vdW-DF2": 1.27, "RPBE": 2.03, "ωB97M-V": 1.27}, "agreement": "The slab's 4 methods with dispersion agree on the sign, and span 0.25 eV, or 18% of r²SCAN+rVV10's value. RPBE, without dispersion, has the same sign as r²SCAN+rVV10.", "zero_point_term_to_add_eV": {"r²SCAN+rVV10": -0.01}}, {"quantity": "reverse barrier", "definition": "The energy of the saddle less that of the path's end.", "eV": {"r²SCAN+rVV10": 2.05, "CCSD(T) on a cluster": 2.2, "HSE06-D3(BJ)": 2.07, "rev-vdW-DF2": 1.96, "RPBE": 2.01, "ωB97M-V": 2.07}, "agreement": "The slab's 4 methods with dispersion span 0.11 eV, or 5% of r²SCAN+rVV10's value.", "zero_point_term_to_add_eV": {"r²SCAN+rVV10": -0.04}}, {"quantity": "largest rise", "definition": "Each method's own largest rise from one state to a later one, between the reactants and the products, among the states that it calculated. In r²SCAN+rVV10 it's from the path's start to the saddle.", "eV": {"r²SCAN+rVV10": 1.68, "CCSD(T) on a cluster": 1.78, "HSE06-D3(BJ)": 1.65, "rev-vdW-DF2": 1.57, "RPBE": 2.03, "ωB97M-V": 1.67}, "agreement": "The slab's 4 methods with dispersion span 0.11 eV, or 7% of r²SCAN+rVV10's value.", "zero_point_term_to_add_eV": {"r²SCAN+rVV10": -0.03}}, {"quantity": "adsorption energy", "definition": "The energy of the path's start less that of the reactants apart. It's negative where the gas binds, before it reacts. Only places near the reacting sites were searched.", "eV": {"r²SCAN+rVV10": -0.29, "CCSD(T) on a cluster": -0.4, "HSE06-D3(BJ)": -0.5, "rev-vdW-DF2": -0.3, "RPBE": 0.28, "ωB97M-V": -0.4}, "agreement": "The slab's 4 methods with dispersion agree on the sign, and span 0.21 eV, or 72% of r²SCAN+rVV10's value. RPBE, without dispersion, has the opposite sign to r²SCAN+rVV10.", "zero_point_term_to_add_eV": {"r²SCAN+rVV10": 0.02}}, {"quantity": "reaction energy", "definition": "The energy of the products apart less that of the reactants apart. It's negative where the step releases energy. The surface after was relaxed from this path's end, and may not be in its lowest form.", "eV": {"r²SCAN+rVV10": -0.49, "CCSD(T) on a cluster": -0.6, "HSE06-D3(BJ)": -0.65, "rev-vdW-DF2": -0.52, "RPBE": -0.12, "ωB97M-V": -0.58}, "agreement": "The slab's 4 methods with dispersion agree on the sign, and span 0.16 eV, or 33% of r²SCAN+rVV10's value. RPBE, without dispersion, has the same sign as r²SCAN+rVV10.", "zero_point_term_to_add_eV": {"r²SCAN+rVV10": 0.0}}, {"quantity": "reaction energy before anything leaves", "definition": "The energy of the path's end less that of the reactants apart.", "eV": {"r²SCAN+rVV10": -0.65, "CCSD(T) on a cluster": -0.82, "HSE06-D3(BJ)": -0.92, "rev-vdW-DF2": -0.69, "RPBE": 0.01, "ωB97M-V": -0.8}, "agreement": "The slab's 4 methods with dispersion agree on the sign, and span 0.27 eV, or 42% of r²SCAN+rVV10's value.", "zero_point_term_to_add_eV": {"r²SCAN+rVV10": 0.03}}, {"quantity": "desorption energy of what leaves", "definition": "The energy of the products apart less that of the path's end. It includes the surface's relaxation afterwards, and no barrier to it was searched for.", "eV": {"r²SCAN+rVV10": 0.17, "CCSD(T) on a cluster": 0.22, "HSE06-D3(BJ)": 0.27, "rev-vdW-DF2": 0.18, "RPBE": -0.13, "ωB97M-V": 0.22}, "agreement": "The slab's 4 methods with dispersion agree on the sign, and span 0.10 eV, or 59% of r²SCAN+rVV10's value. RPBE, without dispersion, has the opposite sign to r²SCAN+rVV10.", "zero_point_term_to_add_eV": {"r²SCAN+rVV10": -0.03}}], "rate_constants": {"about": "log₁₀ of rates in s⁻¹ over one saddle at one site, by harmonic transition-state theory. Each takes its method's energies, and r²SCAN+rVV10's quantum vibrations of the atoms that the zero-point terms cover, with those under 50 cm⁻¹ raised to that. The spread is that of the methods with dispersion. It isn't the whole error, since tunnelling, other paths, anharmonic motion and the other atoms' entropy are left out. None is given where a barrier is too low for the theory, or from a molecule that the method binds by under 3kT. They haven't been checked against measurements, and aren't rates of growth or etching.", "tables": [{"of": "From the gas over the saddle. It's for a free site and an ideal gas at 1 Torr, and holds while adsorbed molecules mostly desorb again. None is given where they would mostly fill the site.", "rates": [{"celsius": 300, "log10_per_second": {"r²SCAN+rVV10": -11.4, "CCSD(T) on a cluster": -11.3, "HSE06-D3(BJ)": -9.3, "rev-vdW-DF2": -10.3, "RPBE": -17.0, "ωB97M-V": -10.3}, "spread_in_decades": 2.1}, {"celsius": 400, "log10_per_second": {"r²SCAN+rVV10": -9.5, "CCSD(T) on a cluster": -9.4, "HSE06-D3(BJ)": -7.7, "rev-vdW-DF2": -8.5, "RPBE": -14.2, "ωB97M-V": -8.5}, "spread_in_decades": 1.8}, {"celsius": 500, "log10_per_second": {"r²SCAN+rVV10": -8.1, "CCSD(T) on a cluster": -8.0, "HSE06-D3(BJ)": -6.5, "rev-vdW-DF2": -7.2, "RPBE": -12.2, "ωB97M-V": -7.2}, "spread_in_decades": 1.6}]}, {"of": "From the path's start over the saddle. The molecule can desorb instead, so this doesn't rank gases by how readily they react.", "rates": [{"celsius": 300, "log10_per_second": {"r²SCAN+rVV10": -2.4, "CCSD(T) on a cluster": -3.2, "HSE06-D3(BJ)": -2.1, "rev-vdW-DF2": -1.3, "RPBE": null, "ωB97M-V": -2.2}, "spread_in_decades": 1.9}, {"celsius": 400, "log10_per_second": {"r²SCAN+rVV10": -0.2, "CCSD(T) on a cluster": -1.0, "HSE06-D3(BJ)": 0.1, "rev-vdW-DF2": 0.7, "RPBE": null, "ωB97M-V": -0.1}, "spread_in_decades": 1.7}, {"celsius": 500, "log10_per_second": {"r²SCAN+rVV10": 1.4, "CCSD(T) on a cluster": 0.7, "HSE06-D3(BJ)": 1.6, "rev-vdW-DF2": 2.1, "RPBE": null, "ωB97M-V": 1.5}, "spread_in_decades": 1.4}]}, {"of": "Backwards from the path's end over the saddle. The molecule can desorb instead, so this doesn't rank gases by how readily they react.", "rates": [{"celsius": 300, "log10_per_second": {"r²SCAN+rVV10": null, "CCSD(T) on a cluster": -7.5, "HSE06-D3(BJ)": -6.3, "rev-vdW-DF2": null, "RPBE": null, "ωB97M-V": -6.4}}, {"celsius": 400, "log10_per_second": {"r²SCAN+rVV10": null, "CCSD(T) on a cluster": -4.7, "HSE06-D3(BJ)": -3.7, "rev-vdW-DF2": null, "RPBE": null, "ωB97M-V": -3.7}}, {"celsius": 500, "log10_per_second": {"r²SCAN+rVV10": null, "CCSD(T) on a cluster": null, "HSE06-D3(BJ)": -1.8, "rev-vdW-DF2": null, "RPBE": null, "ωB97M-V": null}}]}]}, "states": {"about": "All of these are r²SCAN+rVV10's, unless a key names another method. An atom's number is its place in the cell, and a bonded neighbour is any atom within about 1.3 times the sum of the covalent radii, which at a saddle can be a mere contact. Energies count from the surface before the step, with any arriving gas far away. An imaginary wavenumber is from DFT's curvature along a direction that the optimiser's model gave, so its size is a lower limit. Stiff vibrations are the harmonic ones above 1300 cm⁻¹, of the atoms around the reacting bonds alone. Bader's charges are left out where their basins were doubtful, and on a slab with covalent bonds between like atoms, where their signs can mislead. Löwdin's are on another scale, and are too positive by the electrons that their orbitals miss, as their mean shows. A slab's gap and edges are those of the whole thin slab at its k-points, surface states and underside included, so they aren't the material's own. Those points omit Γ, so they can overstate even the slab's gap, and serve only to compare states. Where a molecule has no bound empty level, its LUMO is a state of its box. The dipole is the whole cell's, and is positive where its positive end is on top.", "in_order": [{"state": "the surface before the step", "is": "a minimum", "lengths_Å": {"Ge5–H89": 1.54}, "stiff_vibrations_per_cm": [2036], "bonded_neighbours_Å": {"Ge5": "H89 1.54, Ge18 2.44, Ge14 2.44, Ge17 2.44", "H89": "Ge5 1.54"}, "loewdin_charges_e": {"Ge5": 0.1, "H89": -0.02, "mean of all atoms": 0.03}, "gap_eV": {"r²SCAN+rVV10": 1.32, "HSE06-D3(BJ)": 1.65}, "band_edges_from_the_vacuum_eV": {"r²SCAN+rVV10": {"highest_filled": -4.62, "lowest_empty": -3.3}, "HSE06-D3(BJ)": {"highest_filled": -4.78, "lowest_empty": -3.13}}, "dipole_e_Å": 0.01}, {"state": "the arriving gas", "is": "a molecule of Si₃H₈", "lengths_Å": {"H100–Si92": 3.16, "Si91–Si92": 2.34, "Si91–H100": 1.49}, "stiff_vibrations_per_cm": [2191, 2198, 2209, 2213, 2217, 2218, 2220, 2222], "bonded_neighbours_Å": {"Si91": "H101 1.49, H100 1.49, Si92 2.34, Si96 2.34", "Si92": "H93 1.48, H95 1.49, H94 1.49, Si91 2.34", "H100": "Si91 1.49"}, "loewdin_charges_e": {"Si91": 0.24, "Si92": 0.4, "H100": -0.06, "mean of all atoms": 0.05}, "homo_lumo_gap_eV": {"r²SCAN+rVV10": 6.35, "HSE06-D3(BJ)": 6.88}}, {"state": "the path's start", "is": "a minimum", "energy_eV": -0.29, "lengths_Å": {"Si91–Ge5": 4.53, "Si91–H89": 3.42, "H100–Si92": 3.15, "Si91–Si92": 2.34, "Si91–H100": 1.49, "Ge5–H89": 1.54}, "bonded_neighbours_Å": {"Ge5": "H89 1.54, Ge17 2.44, Ge14 2.44, Ge18 2.44", "H89": "Ge5 1.54", "Si91": "H101 1.49, H100 1.49, Si96 2.34, Si92 2.34", "Si92": "H95 1.49, H94 1.49, H93 1.49, Si91 2.34", "H100": "Si91 1.49"}, "loewdin_charges_e": {"Ge5": 0.1, "H89": -0.03, "Si91": 0.22, "Si92": 0.39, "H100": -0.05, "mean of all atoms": 0.03}, "gap_eV": {"r²SCAN+rVV10": 1.31, "HSE06-D3(BJ)": 1.65}, "dipole_e_Å": 0.02}, {"state": "the saddle", "is": "a saddle", "energy_eV": 1.4, "lengths_Å": {"Si91–Ge5": 3.49, "Si91–H89": 2.17, "H100–Si92": 1.63, "Si91–Si92": 2.76, "Si91–H100": 1.66, "Ge5–H89": 1.57}, "angles_deg": {"Si92–Si91–Ge5": 131, "H100–Si91–Ge5": 157, "H89–Ge5–Si91": 25, "Si92–Si91–H89": 143, "H100–Si91–H89": 175, "Ge5–H89–Si91": 137, "Si91–Si92–H100": 33, "Si91–H100–Si92": 114}, "imaginary_wavenumber_per_cm": 122, "bonded_neighbours_Å": {"Ge5": "H89 1.57, Ge17 2.44, Ge14 2.44, Ge18 2.44", "H89": "Ge5 1.57", "Si91": "H101 1.51, H100 1.66, Si96 2.38, Si92 2.76", "Si92": "H93 1.48, H95 1.48, H94 1.48, H100 1.63, Si91 2.76", "H100": "Si92 1.63, Si91 1.66"}, "loewdin_charges_e": {"Ge5": 0.13, "H89": -0.05, "Si91": 0.02, "Si92": 0.63, "H100": -0.04, "mean of all atoms": 0.03}, "gap_eV": {"r²SCAN+rVV10": 1.31, "HSE06-D3(BJ)": 1.65}, "dipole_e_Å": -0.02}, {"state": "the path's end", "is": "a minimum", "energy_eV": -0.65, "lengths_Å": {"Si91–Ge5": 2.39, "Si91–H89": 1.49, "H100–Si92": 1.48, "Si91–Si92": 4.99, "Si91–H100": 4.17, "Ge5–H89": 3.17}, "bonded_neighbours_Å": {"Ge5": "Si91 2.39, Ge14 2.44, Ge18 2.45, Ge17 2.45", "H89": "Si91 1.49", "Si91": "H89 1.49, H101 1.49, Si96 2.34, Ge5 2.39", "Si92": "H93 1.48, H95 1.48, H100 1.48, H94 1.48", "H100": "Si92 1.48"}, "loewdin_charges_e": {"Ge5": -0.01, "H89": -0.06, "Si91": 0.26, "Si92": 0.54, "H100": -0.08, "mean of all atoms": 0.03}, "gap_eV": {"r²SCAN+rVV10": 1.31, "HSE06-D3(BJ)": 1.65}, "dipole_e_Å": 0.02}, {"state": "the surface after the step", "is": "a minimum", "lengths_Å": {"Si91–Ge5": 2.39, "Si91–H89": 1.49, "Ge5–H89": 3.17}, "stiff_vibrations_per_cm": [2178, 2188, 2204, 2217, 2223], "bonded_neighbours_Å": {"Ge5": "Si91 2.39, Ge14 2.44, Ge17 2.45, Ge18 2.45", "H89": "Si91 1.49", "Si91": "H89 1.49, H101 1.49, Si96 2.34, Ge5 2.39"}, "loewdin_charges_e": {"Ge5": -0.01, "H89": -0.06, "Si91": 0.26, "mean of all atoms": 0.03}, "gap_eV": {"r²SCAN+rVV10": 1.31, "HSE06-D3(BJ)": 1.65}, "band_edges_from_the_vacuum_eV": {"r²SCAN+rVV10": {"highest_filled": -4.59, "lowest_empty": -3.28}, "HSE06-D3(BJ)": {"highest_filled": -4.77, "lowest_empty": -3.12}}, "dipole_e_Å": 0.03}, {"state": "the leaving gas", "is": "a molecule of SiH₄", "lengths_Å": {"H100–Si92": 1.48}, "stiff_vibrations_per_cm": [2235, 2242, 2242, 2243], "bonded_neighbours_Å": {"Si92": "H94 1.48, H100 1.48, H93 1.48, H95 1.48", "H100": "Si92 1.48"}, "loewdin_charges_e": {"Si92": 0.56, "H100": -0.08, "mean of all atoms": 0.05}, "homo_lumo_gap_eV": {"r²SCAN+rVV10": 8.81, "HSE06-D3(BJ)": 9.0}}]}, "structures": {"about": "Positions in Å of the reacting groups and the atoms that hold them, with the vacuum along +z. The slab is periodic in its plane, so two bonded atoms may be printed a cell apart. The minima and saddles are r²SCAN+rVV10's.", "the path's start": "Ge5 1.99 5.78 18.10; Ge14 2.01 3.46 17.35; Ge17 0.00 6.93 17.30; Ge18 4.01 6.92 17.34; H89 1.93 5.82 19.64; Si91 3.98 4.22 21.86; Si92 5.93 2.99 22.28; H93 7.13 3.75 21.87; H94 6.03 2.71 23.74; H95 5.91 1.69 21.55; Si96 2.04 2.96 22.19; H97 0.83 3.75 21.85; H98 2.06 1.73 21.36; H99 1.96 2.55 23.62; H100 3.95 5.39 22.77; H101 4.01 4.74 20.47", "the saddle": "Ge5 1.99 5.77 18.06; Ge14 2.01 3.44 17.34; Ge17 0.00 6.93 17.30; Ge18 4.02 6.92 17.34; H89 1.96 5.83 19.63; Si91 3.35 5.50 21.27; Si92 5.07 3.65 22.37; H93 6.31 3.79 21.57; H94 5.40 3.61 23.82; H95 4.33 2.42 22.02; Si96 1.78 3.86 22.00; H97 0.41 4.39 21.79; H98 1.87 2.54 21.31; H99 1.94 3.61 23.46; H100 4.49 5.18 22.43; H101 4.11 4.66 20.28", "the path's end": "Ge5 2.01 5.76 18.14; Ge14 2.00 3.46 17.32; Ge17 0.02 6.92 17.33; Ge18 4.00 6.92 17.30; H89 1.73 7.24 20.93; Si91 2.20 5.89 20.52; Si92 5.70 2.64 21.96; H93 6.03 3.67 20.95; H94 6.62 2.78 23.12; H95 5.85 1.29 21.37; Si96 1.09 4.25 21.76; H97 -0.37 4.27 21.48; H98 1.63 2.91 21.44; H99 1.30 4.52 23.21; H100 4.30 2.83 22.42; H101 3.65 5.81 20.84"}, "run_times": ["relaxations with the learned potential PET-MAD and D3(BJ) (90 atoms): 14 s on 8 vCPUs (Intel Xeon).", "search for the step's paths with the learned potential PET-MAD and D3(BJ) (101 atoms): 2,351 s on 16 vCPUs (AMD EPYC).", "r²SCAN+rVV10 relaxation in our DFT code, with the learned potential PET-MAD choosing the steps, 5 runs (90 to 101 atoms): 102 to 246 s each on 16 vCPUs (AMD EPYC, Intel Xeon, Intel Xeon 6975P-C).", "r²SCAN+rVV10 single point in our DFT code, with a search for lower electronic states, 8 runs (90 to 101 atoms): 140 to 428 s each on 16 vCPUs (AMD EPYC, Intel Xeon).", "r²SCAN+rVV10 relaxation of a molecule in our DFT code, with the learned potential PET-MAD choosing the steps, 2 runs (5 to 11 atoms): 14 to 22 s each on 8 vCPUs (AMD EPYC).", "r²SCAN+rVV10 single point of a molecule in our DFT code, with a search for lower electronic states, 2 runs (5 to 11 atoms): 16 to 31 s each on 8 vCPUs (AMD EPYC).", "r²SCAN+rVV10 search for saddles and their ends in our DFT code, with the learned potential PET-MAD choosing the steps (101 atoms): 3,476 s on 16 vCPUs (Intel Xeon 6975P-C).", "rev-vdW-DF2 single point of a molecule in our DFT code, with a search for lower electronic states, 2 runs (5 to 11 atoms): 13 to 29 s each on 8 vCPUs (AMD EPYC, Intel Xeon).", "RPBE single point of a molecule in our DFT code, with a search for lower electronic states, 2 runs (5 to 11 atoms): 8 to 14 s each on 8 vCPUs (AMD EPYC, Intel Xeon).", "HSE06-D3(BJ) single point of a molecule in our DFT code, with a search for lower electronic states, 2 runs (5 to 11 atoms): 12 to 28 s each on 8 vCPUs (AMD EPYC).", "ωB97M-V single point of a molecule in our DFT code, with a search for lower electronic states, 2 runs (5 to 11 atoms): 34 to 118 s each on 8 vCPUs (AMD EPYC, Intel Xeon).", "rev-vdW-DF2 single point in our DFT code, with a search for lower electronic states (90 atoms): 186 s on 16 vCPUs (Intel Xeon 6975P-C).", "RPBE single point in our DFT code, with a search for lower electronic states (90 atoms): 139 s on 16 vCPUs (Intel Xeon).", "HSE06-D3(BJ) single point in our DFT code, with a search for lower electronic states (90 atoms): 1,370 s on 16 vCPUs (Intel Xeon).", "a run of our DFT code that needed more memory, 2 runs (90 to 96 atoms): 2,350 to 2,478 s each on 16 vCPUs (AMD EPYC 9755, Intel Xeon).", "ωB97M-V single point in our DFT code, with a search for lower electronic states (90 atoms): 4,627 s on 32 vCPUs (Intel Xeon).", "rev-vdW-DF2 single points on 4 structures in our DFT code, with a search for lower electronic states (101 atoms): 379 s on 16 vCPUs (AMD EPYC).", "RPBE single points on 4 structures in our DFT code, with a search for lower electronic states (101 atoms): 841 s on 16 vCPUs (Intel Xeon).", "HSE06-D3(BJ) single points on 4 structures in our DFT code, with a search for lower electronic states (101 atoms): 7,053 s on 16 vCPUs (Intel Xeon).", "ωB97M-V single points on 4 structures in our DFT code, with a search for lower electronic states (101 atoms): 10,554 s on 32 vCPUs (Intel Xeon).", "r²SCAN+rVV10 force constants by finite differences in our DFT code, 5 runs (90 to 101 atoms): 658 to 4,638 s each on 16 vCPUs (AMD EPYC, Intel Xeon).", "r²SCAN+rVV10 force constants by finite differences in our DFT code, 2 runs (5 to 11 atoms): 192 to 328 s each on 8 vCPUs (AMD EPYC, Intel Xeon).", "single points of a molecule or a capped cluster in HSE06-D3(BJ), ωB97M-V, r²SCAN+rVV10, in a triple-zeta basis, in our DFT code, 7 runs (5 to 25 atoms): 5 to 74 s each on 8 vCPUs (AMD EPYC, Intel Xeon).", "CCSD(T) of a molecule or a capped cluster in a triple-zeta basis, with MP2 in a quadruple-zeta one, in our DFT code, 2 runs (14 to 20 atoms): 63 to 295 s each on 16 vCPUs (AMD EPYC, Intel Xeon).", "CCSD(T) of a molecule or a capped cluster in a triple-zeta basis, with MP2 in a quadruple-zeta one, in our DFT code, 2 runs (5 to 11 atoms): 10 to 20 s each on 8 vCPUs (AMD EPYC, Intel Xeon).", "CCSD(T) of a molecule or a capped cluster in a triple-zeta basis, with MP2 in a quadruple-zeta one, in our DFT code, 3 runs (25 atoms): 85 to 186 s each on 32 vCPUs (AMD EPYC, Intel Xeon)."]}